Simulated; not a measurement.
{"step": "CHC(CF3)O* → CHC(CF2)O* + F*", "face": "Cu(111)", "about": "Part of a network of reactions for the thermal atomic layer deposition of Cu on itself. The slab was cut from the crystal at rev-vdW-DF2's lattice (a = 3.608 Å), and is 6.2 Å thick, with its lowest 50% of atoms held. In rev-vdW-DF2's tests of this slab with Cl, CO and an adatom, a finer k-mesh than the energies' moved an energy of adsorption by up to 0.02 eV (1.4%), a wider cell (where the site was the same) by 0.03 eV (2.2%), and more held layers by 0.04 eV (3.0%), where the percentages are of those energies' mean size.", "method": "Plane-wave PAW DFT in our DFT code. rev-vdW-DF2 made the structures and vibrations, from starts that learned potentials proposed, and r²SCAN+rVV10, optB88-vdW and RPBE are single points on those structures. optB88-vdW is close kin to rev-vdW-DF2, so their agreement shows little, and RPBE has no dispersion, so it binds large fragments too weakly. A star marks what is adsorbed. Each fragment is alone in its cell on a clean face, where a film that grows is crowded and rough. Energies are electronic, with no zero-point energy unless they say so. The slab is Cu64, with its lowest 32 atoms held, in a cell of 0.90 nm² by 22.5 Å, with a dipole correction. Its k-mesh is 2×2 shifted for structures and 4×4 shifted for energies, which are extrapolated from a Gaussian smearing of 0.2 eV. Each energy had a search for lower electronic states. rev-vdW-DF2's also tested for a magnet, and the other methods have spin only where it found one. Wavenumbers are with the slab held still, so by the reduced mass the stretch of a bond to one of its atoms is too low, by up to about half where that atom is much the lighter. Reactants and products are each at their lowest found, and apart, from runs that aren't among those timed here. Atoms count as bonded within 1.22 times the sum of their covalent radii plus 0.1 Å, and hollows of different stacking aren't told apart.", "search": "The learned potential PET-MAD began 18 scans and 40 guesses with the bonds half made, and refined the lowest, which it also tried at 24 other places. Another learned potential climbed from 32 copies of the lowest tops. DFT tried 3 of the lowest paths, and a lower one may exist. Moves between sites and conformers are taken to be faster than the step. One calculator jumped between all these structures, which is the likely cause of any warning on its trajectory's energy.", "known_errors": ["Against 15 barriers of small molecules on Ru, Rh, Ir and NiAl, derived from measurements (three are those of functionals that match molecular beams, one of them RPBE), the mean absolute error was 0.41 eV (46% of the mean size) in rev-vdW-DF2, 0.50 (55%) in r²SCAN+rVV10, 0.35 (39%) in optB88-vdW and 0.16 (18%) in RPBE. On average rev-vdW-DF2 put the 7 from the gas 0.56 eV (77%) too low, the 5 splittings on the surface 0.29 eV (31%) too low and the 3 recombinations 0.28 eV (22%) too high. In rev-vdW-DF2, 29 differences between them of over 0.2 eV (0.87 on average) were 58% off, and 86% had the right sign. So rev-vdW-DF2 missed our pass mark (0.2 eV and 25%, with differences under 50% off and 85% right in sign). RPBE met it. Trends between faces are barely tested. No measured case had a halogen, a precursor or a large ligand, or was on Mo or a silicide.", "A random 162 steps were searched again on PET-MAD alone, about three times as hard and from another seed. In rev-vdW-DF2 its top was over 0.1 eV lower (about 14% of a typical barrier) in 24, and that much higher in 11. Only 10 of the lower ones were converged saddles that lead to the products, and those were at most 0.5 eV lower.", "As a test of the program alone, VASP made r²SCAN+rVV10 single points on the same structures for 1099 steps of smaller fragments without spin. Its barriers differed from our DFT code's by a mean 0.004 eV (0.6% of their mean size), and by at most 0.03."], "outcome": "The top is a saddle that was converged on DFT's forces, with a negative curvature along its mode. DFT relaxations from its two sides gave the structures before and after it. Those could stop at 0.05 eV/Å, so either may be a shelf and no true minimum.", "top_above_the_reactants_eV": {"rev-vdW-DF2": 0.99, "r²SCAN+rVV10": 0.9, "optB88-vdW": 0.93, "RPBE": 1.38, "range": "0.48 eV, 46% of their mean size (0.09 eV without RPBE)"}, "reaction_energy_eV": {"rev-vdW-DF2": 0.81, "r²SCAN+rVV10": 0.68, "optB88-vdW": 0.75, "RPBE": 1.05, "range": "0.37 eV, 45% of their mean size (0.13 eV without RPBE)", "signs": "agree"}, "rates": {"about": "By transition-state theory, at kT/h over the highest in free energy of the top and the two sides, with no tunnelling, diffusion or count of equivalent paths. Where two fragments meet, a constant is per site, and is to be multiplied by both coverages. The adsorbate's atoms vibrate harmonically on a rigid slab, with imaginary modes and those under 50 cm⁻¹ raised to that, which understates the entropy of what is loosely bound.", "°C": [200, 300, 400], "forward": {"rev-vdW-DF2_zero_point_change_to_the_top_eV": -0.07, "rev-vdW-DF2_prefactor_over_the_top_at_300_°C_per_s": "4.8e+12", "log10_rate_constant_per_s": {"rev-vdW-DF2": [2.9, 4.6, 5.9], "r²SCAN+rVV10": [3.8, 5.4, 6.5], "optB88-vdW": [3.5, 5.1, 6.3], "RPBE": [-1.3, 1.2, 2.9], "range": [5.1, 4.2, 3.6], "range_without_RPBE": [0.9, 0.8, 0.6]}}, "backward": {"rev-vdW-DF2_zero_point_change_to_the_top_eV": 0.0, "rev-vdW-DF2_prefactor_over_the_top_at_300_°C_per_s": "2.4e+12", "log10_rate_constant_per_s": {"rev-vdW-DF2": [10.5, 10.9, 11.1], "r²SCAN+rVV10": [10.1, 10.5, 10.8], "optB88-vdW": [10.5, 10.8, 11.1], "RPBE": [8.9, 9.5, 10.0], "range": [1.6, 1.4, 1.1], "range_without_RPBE": [0.4, 0.4, 0.3]}}}, "in_rev-vdW-DF2": {"apart": {"CHC(CF3)O*": "C to 3 Cu; O to 1 Cu", "CHC(CF2)O*": "C to 2 Cu; O to 2 Cu", "F*": "F to 3 Cu"}, "along_the_path": {"before": {"eV_against_the_top_on_the_structures_mesh": -0.9, "parting_C5–F6_Å": 1.36, "bonded": "C to 2 Cu; C to 1 Cu; O to 2 Cu"}, "top": {"eV_against_the_top_on_the_structures_mesh": 0.0, "parting_C5–F6_Å": 2.05, "bonded": "C to 2 Cu; C to 1 Cu; O to 2 Cu; F to 1 Cu"}, "after": {"eV_against_the_top_on_the_structures_mesh": -0.14, "parting_C5–F6_Å": 2.83, "bonded": "C to 2 Cu; O to 2 Cu; F to 2 Cu"}}, "at_the_top": {"bonds_to_the_slab_Å": {"C1–Cu(s)": [1.96, 2.13], "C3–Cu(s)": [2.32], "O4–Cu(s)": [2.06, 2.11], "F6–Cu(s)": [2.02]}, "own_bonds_Å": {"C1–H2": 1.1, "C1–C3": 1.41, "C3–O4": 1.34, "C3–C5": 1.43, "C5–F7": 1.3, "C5–F8": 1.31}, "bader_charge_e": -1.26, "bader_charges_e": {"C1": -0.34, "H2": 0.04, "C3": 0.63, "O4": -1.08, "C5": 1.4, "F6": -0.66, "F7": -0.62, "F8": -0.62}, "work_function_eV": {"clean": 5.02, "with_it": 4.85}, "d_band_centre_of_the_bonded_atoms_when_clean_eV": -2.44, "largest_move_of_a_slab_atom_Å": 0.16, "wavenumbers_cm-1": "257i 48 67 98 124 166 197 229 238 269 355 429 490 579 609 632 768 808 1021 1204 1293 1320 1371 2981", "structure_Å": "C1 0.00 0.00 1.60; H2 -0.08 -0.92 2.20; C3 1.00 0.88 2.08; O4 1.21 2.12 1.62; C5 1.94 0.41 3.04; F6 3.30 -0.50 1.81; F7 2.80 1.22 3.59; F8 1.73 -0.66 3.77; Cu(s) 1.29 0.12 -0.10; Cu(s) -1.27 0.29 0.13; Cu(s) -0.01 2.55 0.02; Cu(s) 2.58 2.49 0.07; Cu(s) 3.89 0.26 0.04"}}, "run_times": ["a search for a fragment's poses with the learned potential PET-MAD (72 atoms): 670 s on 16 vCPUs (AMD EPYC).", "a search for a step's saddles with the learned potential PET-MAD (72 atoms): 1,424 s on 16 vCPUs (Intel Xeon).", "rev-vdW-DF2 search for a saddle and its ends in our DFT code, with the learned potential PET-MAD choosing the steps (72 atoms): 647 s on 16 vCPUs (AMD EPYC).", "rev-vdW-DF2 relaxation of a slab in our DFT code (64 atoms): 33 s on 16 vCPUs (AMD EPYC).", "rev-vdW-DF2 single point on a slab in our DFT code, with a search for lower electronic states, 3 runs (64 to 72 atoms): 61 to 355 s each on 16 vCPUs (AMD EPYC, Intel Xeon).", "r²SCAN+rVV10 single point on a slab in our DFT code, with a search for lower electronic states, 2 runs (64 to 72 atoms): 156 to 316 s each on 16 vCPUs (AMD EPYC, Intel Xeon).", "optB88-vdW single point on a slab in our DFT code, with a search for lower electronic states, 2 runs (64 to 72 atoms): 51 to 142 s each on 16 vCPUs (AMD EPYC, Intel Xeon).", "RPBE single point on a slab in our DFT code, with a search for lower electronic states, 2 runs (64 to 72 atoms): 42 to 120 s each on 16 vCPUs (AMD EPYC, Intel Xeon).", "searches for saddles and their ends with a learned potential, and not DFT (72 atoms): 17 s on one shared H100.", "rev-vdW-DF2 force constants of an adsorbate by finite differences in our DFT code, 2 runs (72 atoms): 396 to 532 s each on 16 vCPUs (Intel Xeon)."]}